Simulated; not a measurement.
{"formula": "Tl3Ba2NpTe6", "space_group": "C2/m", "property": "relaxed structure and formation energy", "method": {"name": "r²SCAN+rVV10", "program": "dft", "known_error": "On compounds of Pa to Cm in our tests, with or without rVV10, it missed over 50 measured formation enthalpies by 0.07 to 0.08 eV per atom and 147 volumes by 2.2% on average."}, "notes": ["A learned potential took the relaxation's first steps, and DFT finished it. No distortion of lower symmetry was looked for, except any that an order of spins or orbitals brings, so the crystal may be unstable against one.", "The values with spin–orbit coupling rest on a further run, with no atom moved and the spins started along c. All the others leave it out. With Pa to Cm we haven't tested the coupling's effect on the formation energy against measurement, and it can differ much between functionals and between programs.", "The hull is built from a list of measured and predicted phases of these elements, in the same method. Most of those were relaxed by a learned potential and then loosely by DFT, which in a few left the potential's cell as it was.", "In our tests the cohesive energies of Th to Cm missed by up to 1 eV per atom.", "Without spin–orbit coupling, which lowers free atoms of Tl, Pb, Bi and Po, the cohesive energy is too high.", "The states at the Fermi level are averaged over about 0.1 eV.", "A label such as Tl1 counts that element's sites, in the structure's order.", "Our list of phases has no other structure of this formula, so none was compared.", "A partly filled 5f shell has several states in r²SCAN, and a calculation can end in one that is up to 0.1 eV per atom above the lowest, with another gap and another ranking of the magnetic orders. In our tests, r²SCAN's volumes for metals with moments on uranium, plutonium or americium ran from 6% too small to 15% too large.", "The moments on neptunium are the spins alone, without the orbital moment, which opposes the spin and is usually as large or larger. The real moments on neptunium, and their order, may be quite different, and in many such metals they vanish.", "Neptunium has no stable isotope, so this crystal is radioactive.", "Its band edges weren't searched for again with spin–orbit coupling, so its gap with that may be too wide. Its two gaps alone don't show whether spin–orbit coupling has inverted the bands.", "r²SCAN+rVV10 can give a metal moments that are too large, or that the real one lacks, and can choose the wrong order."], "structure": {"cell": {"a": 8.362, "b": 14.351, "c": 8.124, "beta": 109.61}, "sites": [["Tl", "2a", 0, 0, 0], ["Tl", "4g", 0, 0.3318, 0], ["Ba", "4h", 0, 0.1643, 0.5], ["Np", "2d", 0, 0.5, 0.5], ["Te", "4i", 0.2847, 0, 0.7429], ["Te", "8j", 0.2249, 0.3506, 0.733]], "relaxed_in": "r²SCAN+rVV10", "before_relaxation": {"source": "a calculated one from the Alexandria database", "space_group": "C2/m", "cell": {"a": 8.411, "b": 14.485, "c": 8.414, "beta": 109.21}, "sites": [["Tl", "2a", 0, 0, 0], ["Tl", "4g", 0, 0.3359, 0], ["Ba", "4h", 0, 0.1662, 0.5], ["Np", "2d", 0, 0.5, 0.5], ["Te", "4i", 0.2853, 0, 0.7313], ["Te", "8j", 0.2202, 0.3551, 0.7241]]}}, "values": {"formation_energy_eV_per_atom": -1.057, "energy_above_hull_meV_per_atom": 92, "cohesive_energy_eV_per_atom": 3.68, "band_gap_eV": 0.0, "states_at_fermi_level_per_eV_per_atom": 0.52, "unenhanced_sommerfeld_coefficient_mJ_per_K2_per_mol_of_atoms": 1.23, "density_g_per_cm3": 6.84, "volume_Å3_per_atom": 38.26, "magnetic_order": "antiferromagnetic", "kind_of_order_is_decided_in_this_method": true, "net_moment_μB_per_formula_unit": 0.0, "formation_energy_with_spin_orbit_eV_per_atom": -1.026, "band_gap_with_spin_orbit_eV": 0.2, "dimensions_of_bonding": 3, "is_polar": false, "nearest_neighbours_Å": {"Np–Te": 3.05, "Tl–Te": 3.3, "Ba–Te": 3.44}, "neighbours": {"Tl1": "6 Te (4 at 3.35 and 2 at 3.66 Å) [TlTe₆ octahedron, angles 79 to 101°]", "Tl2": "6 Te (2 at 3.30, 2 at 3.32 and 2 at 3.67 Å)", "Ba": "6 Te (2 at 3.44, 2 at 3.45 and 2 at 3.46 Å) [BaTe₆ octahedron, angles 78 to 96°]", "Np": "6 Te (4 at 3.05 and 2 at 3.09 Å) [NpTe₆ octahedron]", "Te1": "1 Np at 3.09 Å, 3 Tl (2 at 3.30 and 1 at 3.66 Å) and 2 Ba at 3.46 Å", "Te2": "1 Np at 3.05 Å, 3 Tl (1 at 3.32, 1 at 3.35 and 1 at 3.67 Å) and 2 Ba at 3.44 and 3.45 Å"}, "lowest_mixture_of_other_formulas": [{"formula": "Tl9NpTe6", "space_group": "I4/m", "share_of_atoms": 0.444, "formation_energy_eV_per_atom": -0.52, "structure_is_by_analogy": true}, {"formula": "BaTe", "space_group": "Fm-3m", "share_of_atoms": 0.333, "formation_energy_eV_per_atom": -2.114, "structure_is_from": "the Materials Project"}, {"formula": "NpTe3", "space_group": "Cmcm", "share_of_atoms": 0.222, "formation_energy_eV_per_atom": -0.961, "structure_is_from": "the Materials Project"}], "energy_above_that_mixture_meV_per_atom": 92}, "notes_on_the_results": {"notes": ["Through its 6 Te, each Tl shares edges with 6 Tl, 4 Ba and 2 Np, and corners with 4 Ba and 2 Np. Through its 6 Te, Ba shares edges with 6 Tl, 3 Ba and 3 Np, and corners with 6 Tl. Through its 6 Te, Np shares edges with 6 Tl and 6 Ba, and corners with 6 Tl.", "The formation energy is relative to hcp Tl, bcc Ba, α-Np and trigonal Te.", "Its Fermi level lies about 0.2 eV below a gap of about 0.6 eV, with 2 holes between them for every 24 atoms. DFT can miss strong correlation in the 5f bands of neptunium, so the real states at the Fermi level may be quite different."]}, "run_times": {"relaxation_and_ground_state": ["The learned potential PET-OMat, first guess at the structure, which DFT may not use (12 atoms): 8 s on 4 vCPUs (Intel Xeon).", "r²SCAN+rVV10 single point (12 atoms, 3×3×3 k-mesh, spin-polarised): 6.8 min on 4 vCPUs (Intel Xeon).", "r²SCAN+rVV10 single point, 10 runs (spin-polarised, light settings): from 48 s (12 atoms, 84 k-points) to 10 min (24 atoms, 45 k-points) on 16 vCPUs, summing to 27 min.", "r²SCAN+rVV10 relaxation, 3 runs (spin-polarised): from 11 min (12 atoms, 6×6×6 k-mesh, 3 steps) to 55 min (24 atoms, 42 k-points, 13 steps) on 16 vCPUs (Intel Xeon), summing to 77 min.", "r²SCAN+rVV10 relaxation (24 atoms, 108 k-points, spin-polarised, 4 steps): 52 min on 32 vCPUs (Intel Xeon).", "r²SCAN+rVV10 relaxation, with its SCF unconverged (24 atoms, 108 k-points, spin-polarised): 12 min on 16 vCPUs (Intel Xeon).", "r²SCAN+rVV10 single point with band energies, with its SCF unconverged (24 atoms, 108 k-points, bands at 78 k-points, spin-polarised): 14 min on 16 vCPUs (Intel Xeon).", "r²SCAN+rVV10 single point with band energies (24 atoms, 108 k-points, bands at 78 k-points, spin-polarised): 16 min on 32 vCPUs (Intel Xeon).", "r²SCAN+rVV10 single point with density of states (24 atoms, 24 k-points, 192-point k-mesh for the density of states, spin-polarised): 14 min on 16 vCPUs (Intel Xeon).", "r²SCAN+rVV10+SOC single point with density of states (24 atoms, 24 k-points, 192-point k-mesh for the density of states): 54 min on 16 vCPUs (Intel Xeon).", "r²SCAN+rVV10+SOC single point with band energies (24 atoms, 24 k-points, bands at 12 k-points): 24 min on 16 vCPUs (Intel Xeon).", "Together these used 96 vCPU-hours."]}}